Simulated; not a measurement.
{"formula": "BaNd2Ti3O10", "space_group": "P2_1/m", "property": "relaxed structure and ground state", "method": {"name": "r²SCANh", "program": "our DFT code", "in_general": "The crystal is relaxed with density functional theory in our DFT code, a plane-wave PAW code, using r²SCANh, a hybrid of r²SCAN with a tenth of exact exchange, with spin. DFT starts from a learned potential's guess (PET-MAD or PET-OMat) where that lies near the starting structure, and from the starting structure too where the guess goes far. A few collinear magnetic orders are tried wherever a moment survives, and the relaxation keeps the starting symmetry unless such an order lowers it. All this is at 0 K, for perfectly ordered crystals, without zero-point energy, spin–orbit coupling, a Hubbard U or long-range dispersion forces. Here r²SCAN relaxes each crystal first and searches its magnetic orders. r²SCANh then relaxes it again on a coarser k-mesh, and its energy is corrected to the usual mesh by the change that r²SCAN shows between the two. That leaves an error of about 2 meV per atom in an insulator, and up to 20 in a metal. Where both functionals give a crystal no moments and a gap of over 0.15 eV, and r²SCAN shows that the coarser mesh displaces its structure, that is corrected in the same way.", "caveats": ["Holding 4f in the core can leave false steps in formation energy against La and Lu, which keep it in the valence. We haven't measured them in r²SCANh. A frozen 4f shell overstates the lanthanides' contraction. In our r²SCAN tests against measured cells, insulators' volumes were typically 2% too large with Pr or Nd and 1 to 2% too small with Dy to Tm, against 0.5% too large with Y, La or Lu.", "Our PAW files hold the 4f electrons of Nd in the core, as those of a trivalent ion, so its 4f moments and levels are left out unless a method treats that shell by name."]}, "notes": ["Nd is calculated as trivalent, with its 4f electrons held in the core, so their moment and levels are left out. Its PAW file is pslibrary's, regenerated by Quantum ESPRESSO 7.5's atomic code with an added f projector that was set by agreement with VASP.", "Holding 4f in the core can leave false steps in formation energy against La and Lu, which keep it in the valence. We haven't measured them in r²SCANh. A frozen 4f shell overstates the lanthanides' contraction. In our r²SCAN tests against measured cells, insulators' volumes were typically 2% too large with Pr or Nd and 1 to 2% too small with Dy to Tm, against 0.5% too large with Y, La or Lu."], "structure": {"cell": {"a": 7.676, "b": 7.602, "c": 14.448, "beta": 97.58}, "sites": [["Ba", "2e", 0.1361, 0.25, 0.5193], ["Ba", "2e", 0.6323, 0.25, 0.5473], ["Nd", "2e", 0.2283, 0.25, 0.8484], ["Nd", "2e", 0.2931, 0.25, 0.1473], ["Nd", "2e", 0.7112, 0.25, 0.8453], ["Nd", "2e", 0.8021, 0.25, 0.1477], ["Ti", "2a", 0, 0, 0], ["Ti", "2b", 0.5, 0, 0], ["Ti", "4f", 0.0707, 0.4998, 0.291], ["Ti", "4f", 0.4238, 0.5043, 0.7063], ["O", "2e", 0.078, 0.25, 0.2832], ["O", "2e", 0.417, 0.25, 0.7219], ["O", "2e", 0.5603, 0.25, 0.2514], ["O", "2e", 0.5524, 0.25, 1.0257], ["O", "2e", 0.9341, 0.25, 0.9817], ["O", "2e", 0.9472, 0.25, 0.7521], ["O", "4f", 0.0487, 0.0416, 0.1312], ["O", "4f", 0.0902, 0.5381, 0.4112], ["O", "4f", 0.1866, 0.5073, 0.746], ["O", "4f", 0.247, 0.0563, 0.9896], ["O", "4f", 0.3182, 0.5115, 0.2705], ["O", "4f", 0.3863, -0.004, 0.5849], ["O", "4f", 0.4887, 0.4629, 0.8693]], "relaxed_in": "r²SCANh", "starting_structure": "a calculated one from the Materials Project", "before_relaxation": {"space_group": "P2_1/m", "cell": {"a": 7.785, "b": 7.676, "c": 14.544, "beta": 97.55}, "sites": [["Ba", "2e", 0.1287, 0.25, 0.5058], ["Ba", "2e", 0.6348, 0.25, 0.5336], ["Nd", "2e", 0.215, 0.25, 0.8518], ["Nd", "2e", 0.2931, 0.25, 0.1675], ["Nd", "2e", 0.7051, 0.25, 0.844], ["Nd", "2e", 0.7847, 0.25, 0.1351], ["Ti", "2a", 0, 0, 0], ["Ti", "2b", 0.5, 0, 0], ["Ti", "4f", 0.0672, 0.5019, 0.2904], ["Ti", "4f", 0.4213, 0.5004, 0.7055], ["O", "2e", 0.0934, 0.25, 0.2939], ["O", "2e", 0.4216, 0.25, 0.7476], ["O", "2e", 0.5551, 0.25, 0.286], ["O", "2e", 0.5552, 0.25, 0.9846], ["O", "2e", 0.9364, 0.25, 0.9782], ["O", "2e", 0.9505, 0.25, 0.7567], ["O", "4f", 0.0526, 0.048, 0.1316], ["O", "4f", 0.0849, 0.5487, 0.4103], ["O", "4f", 0.1874, 0.5154, 0.7486], ["O", "4f", 0.2447, 0.0459, 0.98], ["O", "4f", 0.3189, 0.5212, 0.2726], ["O", "4f", 0.382, 0.0331, 0.5838], ["O", "4f", 0.4913, 0.5337, 0.8681]]}}, "values": {"volume_Å3_per_atom": 13.06, "density_g_per_cm3": 5.8, "band_gap_eV": 3.68, "magnetic_order_without_4f_moments": "none"}, "notes_on_the_results": {"notes": ["Relaxed BaNd₂Ti₃O₁₀: space group P2_1/m, 64 atoms in the primitive cell, 13.06 Å³ per atom, 5.80 g/cm³", "Neighbours: Ba1 has 8 O (6 at 2.66 to 2.80 and 2 at 3.38 to 3.40 Å) [3 more O at 3.79 to 3.83 Å]. Ba2 has 9 O (6 at 2.66 to 2.80 and 3 at 3.18 to 3.19 Å) [1 more O at 3.57 Å]. Nd1 has 11 O (8 at 2.41 to 2.56 and 3 at 3.11 to 3.16 Å) [1 more O at 3.33 Å]. Nd2 has 11 O at 2.38 to 2.82 Å [1 more O at 3.40 Å]. Nd3 has 10 O at 2.39 to 3.02 Å [2 more O at 3.32 Å]. Nd4 has 12 O at 2.39 to 3.11 Å [distorted NdO₁₂ cuboctahedron]. Ti1 and Ti2 have 6 O at 1.90 to 1.98 Å [TiO₆ octahedron]. Ti3 and Ti4 have 6 O (5 at 1.74 to 2.00 and 1 at 2.31 to 2.36 Å) [TiO₆ octahedron, uneven bonds, angles 75 to 108°]. O1, O2 and O11 have 2 Ti at 1.90 to 1.97 Å (161 to 172° apart), 2 Nd at 2.46 to 2.73 Å and 1 Ba at 3.18 to 3.38 Å. O3, O6 and O9 have 2 Ti at 1.96 to 2.00 Å (144 to 148° apart) and 2 Nd at 2.38 to 2.54 Å. O4 has 2 Ti at 1.97 Å (150° apart) and 3 Nd (1 at 2.43, 1 at 2.82 and 1 at 3.02 Å). O5 and O10 have 2 Ti at 1.97 to 1.98 Å (148 to 153° apart) and 3 Nd (2 at 2.43 to 2.72 and 1 at 3.05 to 3.16 Å). O7 has 2 Ti at 1.91 and 2.31 Å and 3 Nd (1 at 2.44, 1 at 2.50 and 1 at 2.87 Å). O8 and O12 have 1 Ti at 1.74 to 1.75 Å and 3 Ba at 2.66 to 2.80 Å. O13 has 2 Ti at 1.90 and 2.36 Å and 3 Nd (1 at 2.41, 1 at 2.56 and 1 at 2.78 Å). The shortest Nd–Ti distance is 3.32 Å, Ba–Ti 3.54 Å, Nd–Nd 3.71 Å, Ti–Ti 3.74 Å and Ba–Ba 3.78 Å.", "DFT ends in this structure from a learned potential's guess, which lay near the starting structure.", "Formation energy: −3.576 eV per atom, from bcc Ba (space group Im-3m), double hcp Nd (space group P6_3/mmc), hcp Ti (space group P6_3/mmc) and O₂ molecules.", "Magnetism: no moments. Nd's 4f moment is left out, since its 4f electrons are held in the core.", "r²SCAN had relaxed the crystal to 13.15 Å³ per atom.", "Band gap (r²SCANh): 3.68 eV. Whether it is direct is left open, since the calculated cell is nearly 2 copies of a smaller one, whose bands it folds together. On this structure r²SCAN's gap is 2.84 eV."]}, "run_times": {"this_calculation": ["The learned potential PET-OMat, first guess at the structure, which DFT may not use (64 atoms): 10 s on 4 vCPUs (Intel Xeon).", "Our DFT code, r²SCAN single point, 3 runs (64 atoms): from 28 s (12 k-points, spin-polarised) to 2.4 min (48 k-points) on 16 vCPUs (Intel Xeon), summing to 4.0 min.", "Our DFT code, r²SCAN single point (64 atoms, 8 k-points): 28 s on 4 vCPUs (AMD EPYC).", "Our DFT code, r²SCAN relaxation (64 atoms, 12 k-points, 9 steps): 54 s on 16 vCPUs (AMD EPYC).", "Our DFT code, r²SCANh relaxation (64 atoms, 8 k-points, 10 steps): 63 min on 32 vCPUs (Intel Xeon).", "Our DFT code, r²SCAN single point with band energies, 2 runs (64 atoms, 12 k-points): 21 s (bands at 11 k-points) and 2.0 min (bands at 59 k-points) on 16 vCPUs (Intel Xeon).", "Our DFT code, r²SCANh single point (64 atoms, 12 k-points): 9.3 min on 32 vCPUs (AMD EPYC).", "Together these used 41 vCPU-hours."]}}